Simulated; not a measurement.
{"formula": "Fe2Pd6Ag", "space_group": "C2/m", "property": "magnetic ground state among collinear orders", "method": {"name": "r²SCAN", "program": "dft", "known_error": "On metals of V to Ni other than oxides and halides in our tests, it told rightly whether a magnet has a net moment or is an antiferromagnet in 82 of 96, made strong magnets' net moments 14% too large on average, and gave moments to 13 of 22 that have no magnetic order. Its competing phases and elements may have used any of our builds. Put on one zero, their energies agreed within 0.13 meV per atom in nine of ten, but about one magnetic run in fifty ended in another state."}, "notes": ["The moments are spins alone, and a site's is that within a sphere whose radius is about 0.4 of its atom's shortest bond.", "A label such as Pd1 counts that element's sites, in the structure's order.", "Moments that are too large can reverse the polarisation's sign, as they do in iron.", "r²SCAN puts the magnetic metals Cr, Fe and Co too low in energy beside many of their compounds, so one that has been made can seem unstable, most of all where that element is among its competing phases.", "In our tests r²SCAN made most magnetic metals' net moments too large, a few by over half. A weak moment can be several times too large, and even a large one may not be real."], "caution": "Some of these results are doubtful; see the notes after them.", "values": {"magnetic_order": "ferromagnetic", "kind_of_order_is_decided_in_this_method": true, "net_moment_μB_per_formula_unit": 8.21, "magnetisation_T": 0.72, "site_moments_μB": {"Fe": 3.41, "Pd1": 0.33, "Pd2": 0.27, "Pd3": 0.19}, "spin_polarisation_at_fermi_level_percent": -51, "list_of_orders": [{"order": "parallel spins", "energy_meV_per_magnetic_atom": 0}, {"order": "spins opposed in none of the Fe–Fe pairs at 2.54 Å, none at 2.98 Å and all at 7.04 Å", "energy_meV_per_magnetic_atom": 7.1}, {"order": "spins opposed in none of the Fe–Fe pairs at 2.54 Å, 1/4 at 2.98 Å and 3/4 at 7.04 Å", "energy_meV_per_magnetic_atom": 55}, {"order": "spins opposed in none of the Fe–Fe pairs at 2.54 Å, all at 2.98 Å and all at 7.04 Å", "energy_meV_per_magnetic_atom": 67}, {"order": "spins opposed in all of the Fe–Fe pairs at 2.54 Å, none at 2.98 Å and none at 7.04 Å", "energy_meV_per_magnetic_atom": 156}]}, "structure": {"cell": {"a": 8.771, "b": 3.974, "c": 8.167, "beta": 111.55}, "sites": [["Fe", "4i", 0.3447, 0, 0.4388], ["Pd", "4i", 0.0251, 0, 0.3499], ["Pd", "4i", 0.3127, 0, 0.7558], ["Pd", "4i", 0.3411, 0, 0.119], ["Ag", "2a", 0, 0, 0]], "relaxed_in": "r²SCAN", "starting_structure": "a calculated one from the Alexandria database"}, "ground_state": {"method": "r²SCAN", "program": "dft", "energy_above_hull_meV_per_atom": 24}, "notes_on_the_results": {"notes": ["By their coarse meshes of k-points, the list's energies can be several meV off.", "The polarisation is averaged over about 0.1 eV, and is negative since it favours the minority spin.", "This is the lowest state found from 13 collinear starts. The list's distances and energies, per Fe, are from rougher runs with fewer k-points, on the structure relaxed from parallel spins. With the two compared states relaxed and with the full k-points, the best other state lies 7.6 meV per Fe higher. The list leaves out further states, from +87 up."]}}